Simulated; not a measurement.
{"material": "amorphous SiO₂/largely crystalline HfO₂ with an oxide layer of 75% Pm and 25% Lu", "family": "dipole layers between amorphous silica and largely crystalline hafnia", "design": {"dopant": "Pm", "codopant": "Lu", "share": 25}, "added_cations_1e14_per_cm2": {"Lu": 1.81, "Pm": 5.44}, "method": "Learned potentials made this structure. NEP89 quenched the two films, and PET-MAD relaxed them, and then, with every mass set to 25 u, melted the middle of the stack at 5000 K, held it at 3200 K for 4.5 ps, cooled it to 1400 K in 9 ps and then to 100 K, and relaxed it. r²SCAN in our DFT code at 500 eV (PAW, Γ point, dipole correction) then relaxed it for up to 12 steps, towards 0.12 eV/Å. Atoms tagged 0 stayed where the potentials put them, and those tagged 2 moved as one body. The undoped stacks' and crystalline oxides' values were calculated beforehand in our DFT code, with the same PAW files. A threshold shift is the vacuum step of a blank, which is the same stack with a layer of HfO₂, less this stack's. The learned potential is poor for open 4f shells, so it melted La in place of Pm, and only the DFT relaxation tells the two apart. There Pm is trivalent, with its 4f electrons held in the core, so their levels are left out of the gap.", "check_against_measurements": "This method missed its check: for six elements, differences between mean shifts were 0.32 V off, where 0.25 was allowed and predicting no change gives 0.44. That supports a large change's direction, and not its size. The other quantities are unchecked. No measured shift was compared for Lu. No measured shift was compared for Pm.", "limits": "There is no silicon channel, gate metal or fixed charge, and the layer was put at the interface by hand. The potentials have no explicit long-range electrostatics. PET-MAD's energies favour large dipoles more than r²SCAN's do, so it probably exaggerates differences between layers. The slab's free faces can set its gap. The melt's height is fixed by an assumed volume for each oxide, which the added thickness mostly repeats.", "note": "This is one small glass. Its step scatters from glass to glass by 0.6 to 1.2 V, depending on the layer, so only the mean of many is a prediction. A state's shares are as our DFT code divides it among the atoms, and another division would give other shares.", "caution": "Some of these results are doubtful; see the notes after them.", "zero_of_the_shifts": "The blank only adds HfO₂ to HfO₂, which should shift nothing, yet its vacuum step lies 0.26 ± 0.05 V from that of the stack with no layer, for an unknown cause. So the zero of these shifts is unsure by about that much, and those from the blank were mostly more negative than the measured ones.", "threshold_shift_of_all_cells_V": {"mean": -0.465, "standard_error": 0.071, "cells": 128, "mean_from_the_stack_with_no_layer": -0.201}, "r2SCAN": {"vacuum_step_hafnia_less_silica_eV": 0.869, "slab_gap_eV": 3.19, "highest_filled_state_shares": {"Si": 0.0, "O": 0.93, "Hf": 0.04, "Pm": 0.01, "Lu": 0.02}, "lowest_empty_state_shares": {"Si": 0.3, "O": 0.68, "Hf": 0.0, "Pm": 0.02, "Lu": 0.0}, "threshold_shift_V": -2.397, "largest_force_left_eV_per_angstrom": 0.102, "dopants": {"Lu": {"effective_coordination_number": 6.08, "oxygen_bond_angstrom": 2.247, "share_of_its_oxygens_on_Si": 0.17, "share_of_its_oxygens_on_Hf": 0.75}, "Pm": {"effective_coordination_number": 4.76, "oxygen_bond_angstrom": 2.323, "share_of_its_oxygens_on_Si": 0.33, "share_of_its_oxygens_on_Hf": 0.57}}, "Si_O_Si_bridges": 44, "oxygens_on_one_Si": 8, "O_O_bonds": 0}, "structure_from_the_learned_potentials": {"cell_angstrom": [10.5, 10.5, 29.0], "elements": "Si O O O O O O O O O Si O Si O O Si Si Si O O O O Si O O O O O Si O O Si O O O Si Si O O O O O O O O Si O Si O O Si Si Si O Si Si Si Si O O Si O O Si O O O Si O O Si O O O Hf Hf Hf O O Hf Hf O O O O Hf O O O Hf O O Hf O O O Hf O O Hf Hf Hf O Hf O O O O Hf O Hf O O O Hf Hf O O O O Hf O Hf O Hf O O O O Hf O O O O O O O Hf O O O O Hf Hf O Pm O Pm Pm O O O O Pm Pm O Lu Lu O O Pm O O O", "tags": "10111111100010110000100100100100111111000100100010111111100011001100011121121111111122221112121212122121122122222111212221212212122211211121122211111111111111111111", "positions_angstrom": [[6.715, 4.066, 12.4], [1.604, 3.578, 8.461], [8.853, 1.525, 9.726], [8.831, 7.733, 17.806], [6.938, 5.629, 11.89], [8.166, 9.586, 9.555], [7.611, 0.402, 11.761], [5.081, 4.602, 10.196], [5.686, 9.692, 10.415], [5.848, 6.997, 8.823], [1.526, 3.075, 6.927], [8.261, 9.441, 5.196], [8.402, 1.77, 11.284], [1.726, 1.472, 6.862], [9.412, 6.608, 12.095], [0.36, 6.076, 12.646], [8.939, 3.014, 5.842], [4.393, 4.19, 6.869], [9.164, 0.213, 7.319], [5.529, 4.785, 5.811], [1.191, 1.002, 9.494], [5.599, 0.946, 6.025], [9.341, 0.075, 5.702], [0.942, 7.652, 18.308], [7.541, 5.536, 7.381], [2.897, 3.779, 6.264], [5.077, 1.707, 10.052], [0.413, 10.182, 5.44], [8.28, 0.438, 8.64], [1.429, 6.351, 11.441], [4.138, 5.215, 8.102], [7.196, 8.347, 5.828], [5.174, 3.302, 12.234], [7.368, 8.201, 11.722], [0.431, 3.209, 10.73], [7.52, 7.738, 16.794], [1.804, 9.954, 9.276], [7.549, 3.137, 11.335], [1.435, 9.415, 7.68], [3.192, 10.084, 5.792], [8.231, 4.339, 5.139], [9.545, 1.935, 12.429], [5.116, 2.912, 7.565], [6.744, 0.899, 8.355], [8.236, 6.676, 9.704], [7.1, 5.345, 5.821], [7.702, 2.66, 6.866], [7.386, 6.855, 8.324], [3.23, 10.343, 10.045], [7.171, 6.848, 5.141], [0.328, 2.977, 12.336], [4.673, 5.981, 9.377], [1.567, 2.609, 9.777], [0.21, 2.055, 16.392], [4.737, 0.167, 9.551], [8.022, 6.716, 11.324], [7.222, 9.587, 10.879], [1.708, 10.411, 6.423], [7.702, 8.119, 7.358], [9.097, 1.572, 5.051], [4.568, 3.131, 10.694], [3.144, 8.341, 12.315], [4.488, 10.1, 8.021], [6.295, 1.896, 7.163], [1.452, 8.664, 10.206], [0.931, 6.68, 13.981], [5.653, 8.899, 5.846], [4.717, 10.113, 6.412], [10.487, 3.394, 6.353], [2.967, 2.898, 10.578], [2.439, 7.59, 11.088], [3.58, 6.896, 10.113], [4.636, 5.933, 23.949], [10.445, 5.74, 16.344], [4.498, 5.778, 17.09], [6.075, 9.436, 22.422], [7.678, 4.229, 19.782], [1.018, 4.059, 18.281], [3.338, 9.614, 17.033], [7.486, 0.636, 19.73], [2.335, 7.784, 19.817], [4.929, 10.466, 13.802], [6.34, 2.445, 20.286], [6.418, 5.966, 20.343], [2.194, 5.935, 23.898], [0.824, 2.436, 22.417], [9.887, 9.435, 23.949], [4.96, 0.686, 22.131], [3.858, 7.35, 18.595], [2.024, 0.621, 16.501], [8.906, 5.98, 19.76], [10.209, 7.686, 22.134], [4.81, 9.322, 18.384], [4.961, 7.684, 22.136], [0.934, 0.617, 18.457], [10.21, 4.186, 22.133], [10.228, 9.404, 18.545], [2.194, 2.436, 23.89], [2.708, 5.555, 16.37], [8.74, 4.184, 23.526], [6.078, 2.435, 22.427], [2.358, 4.055, 19.846], [9.887, 5.935, 23.949], [7.536, 7.621, 19.831], [0.154, 9.635, 16.554], [4.96, 4.184, 22.135], [2.236, 0.683, 21.935], [8.992, 4.067, 17.98], [0.825, 5.936, 22.423], [2.194, 9.439, 23.896], [3.488, 4.183, 23.523], [7.445, 2.438, 23.905], [7.488, 4.181, 21.942], [3.531, 9.598, 19.888], [10.199, 2.378, 18.495], [10.348, 5.784, 18.266], [7.488, 0.69, 21.942], [3.83, 4.58, 18.675], [7.487, 7.685, 21.941], [4.635, 9.434, 23.946], [3.488, 0.683, 23.521], [3.578, 2.46, 20.3], [6.074, 5.934, 22.425], [5.942, 0.571, 18.351], [3.489, 7.684, 23.524], [7.445, 9.438, 23.896], [6.237, 9.328, 20.273], [2.238, 4.187, 21.936], [1.022, 9.374, 20.264], [8.739, 7.684, 23.525], [9.888, 2.434, 23.946], [10.209, 0.684, 22.131], [2.974, 1.968, 15.339], [0.988, 2.43, 20.246], [4.636, 2.432, 23.949], [3.205, 1.516, 18.019], [7.27, 2.045, 15.905], [2.446, 0.836, 19.834], [7.445, 5.936, 23.898], [8.863, 0.614, 18.057], [8.769, 2.375, 19.909], [2.237, 7.685, 21.94], [0.825, 9.435, 22.421], [8.74, 0.685, 23.525], [4.435, 7.364, 15.691], [5.515, 8.341, 14.138], [7.023, 3.908, 13.934], [1.789, 7.772, 15.837], [1.33, 4.029, 15.486], [5.166, 4.131, 16.097], [8.731, 9.367, 19.922], [7.417, 8.939, 15.7], [0.078, 4.46, 12.982], [8.884, 0.505, 15.709], [2.784, 0.215, 12.976], [1.54, 2.318, 13.087], [7.414, 4.204, 16.295], [4.966, 2.658, 18.626], [1.914, 9.944, 14.749], [6.457, 4.247, 18.235], [5.241, 2.21, 14.764], [1.394, 5.922, 20.202], [6.39, 7.963, 18.012], [7.132, 6.334, 16.121]]}, "structure_after_r2SCAN": {"cell_angstrom": [10.5, 10.5, 29.0], "elements": "Si O O O O O O O O O Si O Si O O Si Si Si O O O O Si O O O O O Si O O Si O O O Si Si O O O O O O O O Si O Si O O Si Si Si O Si Si Si Si O O Si O O Si O O O Si O O Si O O O Hf Hf Hf O O Hf Hf O O O O Hf O O O Hf O O Hf O O O Hf O O Hf Hf Hf O Hf O O O O Hf O Hf O O O Hf Hf O O O O Hf O Hf O Hf O O O O Hf O O O O O O O Hf O O O O Hf Hf O Pm O Pm Pm O O O O Pm Pm O Lu Lu O O Pm O O O", "tags": "10111111100010110000100100100100111111000100100010111111100011001100011121121111111122221112121212122121122122222111212221212212122211211121122211111111111111111111", "positions_angstrom": [[6.626, 4.044, 12.305], [1.604, 3.578, 8.461], [8.843, 1.54, 9.698], [8.511, 7.338, 17.436], [6.818, 5.634, 11.842], [8.168, 9.582, 9.543], [7.562, 0.416, 11.716], [5.059, 4.584, 10.174], [5.68, 9.652, 10.387], [5.848, 6.997, 8.823], [1.526, 3.075, 6.927], [8.261, 9.441, 5.196], [8.304, 1.809, 11.225], [1.726, 1.472, 6.862], [9.351, 6.349, 12.03], [0.317, 6.001, 12.665], [8.939, 3.014, 5.842], [4.393, 4.19, 6.869], [9.164, 0.213, 7.319], [5.529, 4.785, 5.811], [1.166, 0.986, 9.476], [5.599, 0.946, 6.025], [9.341, 0.075, 5.702], [0.587, 7.27, 17.941], [7.541, 5.536, 7.381], [2.897, 3.779, 6.264], [5.032, 1.687, 10.023], [0.413, 10.182, 5.44], [8.28, 0.438, 8.64], [1.42, 6.328, 11.496], [4.138, 5.215, 8.102], [7.196, 8.347, 5.828], [5.081, 3.277, 12.198], [7.404, 8.18, 11.697], [0.332, 3.253, 10.628], [7.16, 7.435, 16.496], [1.779, 9.936, 9.297], [7.399, 3.145, 11.164], [1.435, 9.415, 7.68], [3.192, 10.084, 5.792], [8.231, 4.339, 5.139], [9.389, 2.066, 12.39], [5.116, 2.912, 7.565], [6.744, 0.899, 8.355], [8.231, 6.659, 9.689], [7.1, 5.345, 5.821], [7.702, 2.66, 6.866], [7.386, 6.855, 8.324], [3.206, 10.313, 10.051], [7.171, 6.848, 5.141], [0.285, 2.908, 12.217], [4.667, 5.978, 9.379], [1.517, 2.601, 9.771], [-0.124, 1.727, 16.1], [4.71, 0.139, 9.566], [7.98, 6.659, 11.309], [7.215, 9.57, 10.866], [1.708, 10.411, 6.423], [7.702, 8.119, 7.358], [9.097, 1.572, 5.051], [4.51, 3.115, 10.653], [3.219, 8.254, 12.291], [4.488, 10.1, 8.021], [6.295, 1.896, 7.163], [1.44, 8.641, 10.229], [0.642, 6.729, 13.996], [5.653, 8.899, 5.846], [4.717, 10.113, 6.412], [10.487, 3.394, 6.353], [2.922, 2.919, 10.525], [2.426, 7.546, 11.097], [3.542, 6.874, 10.076], [4.232, 5.579, 23.641], [9.678, 5.032, 16.025], [4.186, 5.487, 16.799], [5.671, 9.082, 22.114], [7.268, 3.861, 19.506], [0.653, 3.75, 17.922], [2.899, 9.43, 16.959], [7.094, 0.29, 19.438], [1.938, 7.423, 19.527], [4.836, 10.342, 13.696], [5.961, 2.128, 19.958], [6.032, 5.618, 20.03], [1.791, 5.581, 23.59], [0.421, 2.081, 22.109], [9.483, 9.08, 23.641], [4.556, 0.332, 21.823], [3.484, 7.047, 18.299], [1.651, 0.393, 16.22], [8.542, 5.661, 19.456], [9.805, 7.331, 21.826], [4.454, 8.965, 18.189], [4.558, 7.33, 21.828], [0.544, 0.264, 18.212], [9.807, 3.832, 21.825], [9.868, 9.045, 18.23], [1.791, 2.081, 23.582], [2.347, 5.345, 16.108], [8.337, 3.829, 23.218], [5.674, 2.08, 22.119], [1.998, 3.712, 19.512], [9.483, 5.58, 23.641], [7.167, 7.258, 19.551], [-0.167, 9.343, 16.267], [4.557, 3.829, 21.827], [1.832, 0.328, 21.627], [8.62, 3.676, 17.875], [0.422, 5.582, 22.115], [1.791, 9.084, 23.588], [3.085, 3.828, 23.215], [7.042, 2.083, 23.597], [7.085, 3.826, 21.634], [3.139, 9.259, 19.664], [9.828, 2.01, 18.27], [9.901, 5.451, 17.938], [7.084, 0.336, 21.634], [3.477, 4.298, 18.37], [7.084, 7.33, 21.633], [4.232, 9.08, 23.638], [3.085, 0.329, 23.213], [3.235, 2.124, 20.018], [5.671, 5.579, 22.117], [5.516, 0.255, 18.068], [3.086, 7.329, 23.216], [7.041, 9.084, 23.588], [5.829, 8.981, 19.97], [1.835, 3.832, 21.629], [0.606, 8.958, 19.946], [8.336, 7.33, 23.217], [9.485, 2.079, 23.638], [9.805, 0.33, 21.823], [2.784, 1.592, 14.99], [0.62, 2.114, 19.939], [4.232, 2.078, 23.641], [2.659, 1.462, 17.724], [6.996, 1.829, 15.639], [2.1, 0.517, 19.537], [7.042, 5.582, 23.59], [8.483, 0.27, 17.773], [8.404, 1.947, 19.678], [1.834, 7.33, 21.632], [0.422, 9.081, 22.113], [8.337, 0.33, 23.218], [4.091, 7.244, 15.519], [5.222, 8.19, 13.962], [6.996, 3.788, 13.799], [1.693, 7.636, 15.763], [0.974, 3.748, 15.454], [4.816, 3.89, 15.758], [8.332, 9.005, 19.579], [7.12, 8.672, 15.428], [0.275, 4.35, 13.003], [8.522, 0.186, 15.541], [2.694, 0.086, 12.995], [1.462, 2.003, 12.692], [7.302, 3.993, 16.049], [4.593, 2.357, 18.285], [1.685, 9.634, 14.555], [6.104, 3.954, 17.908], [5.089, 2.082, 14.497], [1.006, 5.566, 19.886], [6.079, 7.679, 17.739], [6.664, 6.072, 15.816]]}, "notes_on_the_results": {"known_limit": "Where our DFT code holds a lanthanide's 4f shell in the core, it uses pslibrary's PAW files with an added f projector. That projector was set by agreement with VASP, so a repeat in VASP isn't wholly independent. "}, "run_times": ["melt and quench of 2 cells with the learned potential PET-MAD, 64 runs (164 atoms): 3,929 to 6,379 s each on 4 vCPUs (AMD EPYC).", "r²SCAN relaxation in our DFT code, 128 runs (164 atoms): 197 to 1,053 s each on 16 vCPUs (AMD EPYC, Intel Xeon).", "HSE06 single point in our DFT code, 4 runs (164 atoms): 778 to 956 s each on 16 vCPUs (AMD EPYC, Intel Xeon)."]}